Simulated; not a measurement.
{"material": "amorphous Ti₀.₆Sc₀.₄O₁.₈ on monolayer WS₂", "family": "amorphous insulators on monolayer channels", "design": {"channel": "WS2", "host": "Ti", "guest": "Sc", "share": 0.4, "nitrogen": 0}, "what": "one periodic stack of amorphous Ti₀.₆Sc₀.₄O₁.₈ and monolayer WS₂, with two interfaces", "formula": "Sc16Ti24W12H8O76S24", "method": "A stack is periodic, with one perfect trigonal prismatic sheet of 12 formula units between the two faces of a film of the insulator. The film was melted and quenched alone by the learned potential PET-MAD, with every mass set to 25 u, and four hydrogens on each face, which extra anions balance (two H₂O in an oxide). Restraints kept it within 21 Å, the anions apart, and each hydrogen on an anion near its face. That potential, with D3's dispersion, laid the sheet on the film and set the stack's height. Then r²SCAN+rVV10 relaxed its atoms for up to about eight steps at Γ, and r²SCAN at one other k-point lined up the sheet and the film's middle by the potentials at their atoms. The insulator's edges are medians over 6 cells of the glass alone, which PET-MAD quenched and r²SCAN relaxed. They are from PBE0 with 1/ε∞ of exact exchange, in one snapshot of PET-MAD's zero-point and 300 K vibrations. The sheet is cut from the 2H crystal, as r²SCAN+rVV10 relaxes that. Its edges are the free sheet's in HSE06, each moved as spin–orbit coupling moves r²SCAN's. The code is our DFT code, but for the crystal, the spin–orbit shifts and the glass's ε∞, which are VASP's.", "check_against_measurements": {"summary": "This method failed its check, against 20 barriers for holes by photoemission on MoS₂ and WS₂ of one or more layers. A change of insulator was 1.31 eV off (root mean square), where 0.5 was allowed and predicting no change gives 1.28. The values were 1.0 eV off, and the worst, one each of TiO₂ and ZnO, 2.5 eV. Three changes of channel on silica were 0.95 eV off, against 0.57. Six conduction edges by internal photoemission were from 0.4 eV too low to 1.4 eV too high. These figures are from before hydrogen was tethered to the anions in the melt. The channel's gap, which the barrier for electrons subtracts, is unchecked, as are the density, the permittivity and the bonds.", "properties": {}}, "caveats": ["The barriers rest on the dipoles of the film's faces, which the potential and the assumed amount of hydrogen set, and the standard errors leave that out. The potential feels no long-range field, and nothing keeps a film unpolarised. So a stack's barriers are for the film's middle, between faces whose own can differ by 2 eV. An insulator that is grown on a sheet may meet it quite differently, and its screening of the sheet's gap isn't included.", "A stack has a gap if r²SCAN gives it over 0.3 eV at its one k-point. The others are averaged in, and the mean is unsound if they are the majority.", "By our own rule, a cell is partly crystallised if its cations' strongest Bragg peak is over half a perfect crystal's. Glassy ones have 0.15 to 0.4 of it, and some lie between.", "The hybrid's gaps of these glasses can miss those of real films by about 2 eV either way. Silica's is 9.9 eV against a measured 8.9 (Afanas'ev and Stesmans, 2000).", "The quick quench leaves defects in some films, such as molecules of water, or silicon with under four anions."], "this_stack": {"electron_barrier_ev": 0.604, "hole_barrier_ev": 2.254, "r2scan_gap_at_one_k_point_ev": 1.896}, "mean_of_all_stacks": {"electron_barrier_ev": 0.622, "hole_barrier_ev": 2.236, "percent_with_a_gap": 100.0}, "partly_crystallised": false, "strongest_bragg_peak_of_the_cations": 0.238, "closest_pair_across_without_hydrogen": {"atoms": "S–O", "angstrom": 2.93}, "hydrogens_on_no_anion": 0, "oxygens_with_two_or_more_hydrogens": 1, "quench_ps": 15.0, "structure_from_learned_potential": {"lattice_angstrom": [[10.97, 0.0, 0.0], [-5.485, 9.5, 0.0], [0.0, 0.0, 22.615]], "sites_fractional": [["W", 0.1601, 0.6769, 0.0644], ["S", 0.8251, 0.3424, 0.9975], ["S", 0.8256, 0.3451, 0.1351], ["W", 0.3238, 0.0089, 0.0658], ["S", 0.991, 0.6761, 0.9956], ["S", 0.9929, 0.6786, 0.131], ["W", 0.1588, 0.1768, 0.0656], ["S", 0.8239, 0.8434, 0.9959], ["S", 0.8251, 0.8428, 0.1342], ["W", 0.3251, 0.5106, 0.0655], ["S", 0.9919, 0.177, 0.9971], ["S", 0.992, 0.1768, 0.1349], ["W", 0.4915, 0.8444, 0.065], ["S", 0.1586, 0.5089, 0.9962], ["S", 0.1592, 0.5114, 0.1346], ["W", 0.4913, 0.3433, 0.0659], ["S", 0.1591, 0.0109, 0.9958], ["S", 0.1571, 0.0093, 0.1344], ["W", 0.6582, 0.677, 0.0652], ["S", 0.3258, 0.3438, 0.9964], ["S", 0.3254, 0.3447, 0.1348], ["W", 0.8245, 0.0099, 0.0657], ["S", 0.4914, 0.6767, 0.9961], ["S", 0.492, 0.6786, 0.1338], ["W", 0.6581, 0.1765, 0.0663], ["S", 0.3254, 0.8442, 0.9955], ["S", 0.3246, 0.8426, 0.1345], ["W", 0.8242, 0.5092, 0.0648], ["S", 0.4903, 0.1757, 0.9979], ["S", 0.491, 0.1768, 0.1353], ["W", 0.9917, 0.8451, 0.0642], ["S", 0.6573, 0.5089, 0.9962], ["S", 0.6592, 0.5113, 0.1342], ["W", 0.9924, 0.344, 0.0662], ["S", 0.659, 0.0119, 0.9964], ["S", 0.658, 0.0099, 0.135], ["O", 0.9624, 0.4353, 0.7751], ["O", 0.0732, 0.7325, 0.7894], ["O", 0.9944, 0.2025, 0.3449], ["Ti", 0.5921, 0.9941, 0.3319], ["O", 0.3034, 0.1007, 0.7518], ["O", 0.659, 0.1275, 0.8033], ["O", 0.7807, 0.2977, 0.6628], ["Sc", 0.0932, 0.2359, 0.5452], ["O", 0.1808, 0.4045, 0.7406], ["O", 0.2532, 0.8376, 0.6964], ["O", 0.5863, 0.725, 0.665], ["Ti", 0.6732, 0.8384, 0.4361], ["O", 0.9766, 0.3472, 0.8821], ["O", 0.3515, 0.4745, 0.6383], ["O", 0.3433, 0.136, 0.3421], ["O", 0.2085, 0.3348, 0.8459], ["Sc", 0.7789, 0.6395, 0.5207], ["Sc", 0.015, 0.9368, 0.4644], ["Ti", 0.5021, 0.2846, 0.3751], ["Ti", 0.2561, 0.7627, 0.7822], ["O", 0.828, 0.8488, 0.5353], ["O", 0.5364, 0.7665, 0.3795], ["Ti", 0.2942, 0.7315, 0.5079], ["O", 0.4265, 0.9462, 0.3922], ["Sc", 0.3198, 0.7352, 0.3584], ["O", 0.7898, 0.8735, 0.7601], ["O", 0.6403, 0.268, 0.8869], ["O", 0.7351, 0.9707, 0.3003], ["O", 0.584, 0.5985, 0.5575], ["O", 0.9285, 0.6376, 0.3728], ["Ti", 0.6791, 0.1475, 0.7275], ["O", 0.0293, 0.9365, 0.6844], ["Sc", 0.6008, 0.7485, 0.2942], ["Sc", 0.926, 0.9918, 0.3279], ["O", 0.6868, 0.0453, 0.411], ["Ti", 0.0104, 0.7827, 0.3078], ["O", 0.2029, 0.7183, 0.4352], ["O", 0.2442, 0.5169, 0.368], ["O", 0.9331, 0.6259, 0.258], ["O", 0.7844, 0.5614, 0.7297], ["Ti", 0.3639, 0.5236, 0.7126], ["O", 0.8868, 0.1389, 0.5213], ["O", 0.9547, 0.3915, 0.4127], ["Sc", 0.9042, 0.1802, 0.435], ["O", 0.3058, 0.1425, 0.6369], ["O", 0.1099, 0.6286, 0.5405], ["O", 0.0187, 0.561, 0.6603], ["Sc", 0.4793, 0.1301, 0.8201], ["O", 0.5876, 0.2812, 0.7529], ["Sc", 0.9921, 0.5878, 0.4501], ["O", 0.0191, 0.4529, 0.2821], ["O", 0.7659, 0.5194, 0.8406], ["Ti", 0.4569, 0.8916, 0.6636], ["Ti", 0.146, 0.7087, 0.6154], ["Ti", 0.2116, 0.9833, 0.6867], ["O", 0.4948, 0.0807, 0.6778], ["Ti", 0.9604, 0.8898, 0.6001], ["O", 0.1566, 0.8845, 0.6015], ["O", 0.9722, 0.7465, 0.4854], ["O", 0.2234, 0.613, 0.8325], ["O", 0.69, 0.6807, 0.4433], ["Sc", 0.6527, 0.8156, 0.5818], ["O", 0.4784, 0.2746, 0.5418], ["Ti", 0.6451, 0.3226, 0.5062], ["Ti", 0.6035, 0.7806, 0.7384], ["O", 0.3645, 0.9181, 0.8202], ["O", 0.061, 0.9276, 0.3753], ["Sc", 0.9918, 0.3674, 0.6889], ["O", 0.4621, 0.8378, 0.2894], ["O", 0.0113, 0.2848, 0.6151], ["O", 0.6401, 0.4374, 0.3348], ["Ti", 0.9063, 0.5685, 0.7866], ["Ti", 0.4622, 0.2441, 0.689], ["O", 0.6051, 0.9647, 0.6112], ["Ti", 0.5507, 0.0328, 0.4675], ["O", 0.3889, 0.9421, 0.5144], ["O", 0.8759, 0.7004, 0.6094], ["Sc", 0.7982, 0.1536, 0.5942], ["O", 0.8577, 0.1522, 0.7179], ["O", 0.5683, 0.3984, 0.6451], ["O", 0.2346, 0.0268, 0.4587], ["O", 0.1114, 0.2755, 0.4562], ["O", 0.0015, 0.915, 0.2658], ["Ti", 0.2434, 0.2513, 0.7851], ["O", 0.8501, 0.9686, 0.633], ["O", 0.8681, 0.9704, 0.4198], ["Ti", 0.0586, 0.3922, 0.3479], ["Sc", 0.3047, 0.4363, 0.4454], ["O", 0.517, 0.5737, 0.2525], ["O", 0.0932, 0.0479, 0.548], ["Sc", 0.7987, 0.4961, 0.6452], ["O", 0.776, 0.7464, 0.3316], ["O", 0.7456, 0.4828, 0.4528], ["O", 0.4156, 0.2825, 0.8409], ["O", 0.0688, 0.1204, 0.7652], ["O", 0.5544, 0.2013, 0.4362], ["O", 0.5892, 0.8734, 0.499], ["O", 0.5883, 0.9425, 0.7263], ["O", 0.3313, 0.7541, 0.6031], ["O", 0.3049, 0.3634, 0.5331], ["O", 0.6714, 0.1724, 0.5249], ["O", 0.3976, 0.3626, 0.7328], ["Sc", 0.606, 0.4728, 0.7834], ["O", 0.5248, 0.6044, 0.7743], ["Ti", 0.1101, 0.4283, 0.8237], ["O", 0.7714, 0.4537, 0.5584], ["Ti", 0.256, 0.9751, 0.3819], ["O", 0.6113, 0.1651, 0.3096], ["Ti", 0.745, 0.5927, 0.38], ["Sc", 0.2965, 0.0653, 0.5436], ["O", 0.3741, 0.7047, 0.7263], ["O", 0.1955, 0.821, 0.324], ["O", 0.3514, 0.616, 0.4893], ["O", 0.4368, 0.3772, 0.4142], ["Ti", 0.915, 0.0171, 0.7172], ["Ti", 0.453, 0.4308, 0.5826], ["H", 0.5408, 0.5008, 0.2562], ["H", 0.9226, 0.6404, 0.2166], ["H", 0.6928, 0.2406, 0.2907], ["H", 0.9807, 0.5156, 0.271], ["H", 0.6902, 0.3705, 0.8763], ["H", 0.9878, 0.2872, 0.9103], ["H", 0.3978, 0.3075, 0.8797], ["H", 0.7133, 0.2438, 0.8803]]}, "structure_after_r2scan": {"lattice_angstrom": [[10.97, 0.0, 0.0], [-5.485, 9.5, 0.0], [0.0, 0.0, 22.615]], "sites_fractional": [["W", 0.1697, 0.7346, 0.0728], ["S", 0.836, 0.4007, 0.0044], ["S", 0.8349, 0.401, 0.143], ["W", 0.3345, 0.0672, 0.074], ["S", 0.0025, 0.7348, 0.0032], ["S", 0.0042, 0.7376, 0.1406], ["W", 0.1695, 0.2344, 0.0742], ["S", 0.8339, 0.9013, 0.004], ["S", 0.8356, 0.9007, 0.1432], ["W", 0.3352, 0.5674, 0.0745], ["S", 0.002, 0.2337, 0.006], ["S", 0.0018, 0.234, 0.1437], ["W", 0.5021, 0.9016, 0.074], ["S", 0.1689, 0.5664, 0.0043], ["S", 0.1688, 0.5691, 0.1435], ["W", 0.5016, 0.4013, 0.0747], ["S", 0.1698, 0.0692, 0.0039], ["S", 0.1677, 0.0668, 0.1432], ["W", 0.6689, 0.7344, 0.0738], ["S", 0.3358, 0.4014, 0.0048], ["S", 0.3344, 0.4004, 0.1439], ["W", 0.8341, 0.0669, 0.0743], ["S", 0.5014, 0.734, 0.0049], ["S", 0.5033, 0.7356, 0.1436], ["W", 0.6684, 0.2344, 0.0739], ["S", 0.3365, 0.9022, 0.004], ["S", 0.3346, 0.9003, 0.1432], ["W", 0.8358, 0.5679, 0.0729], ["S", 0.5006, 0.2348, 0.0054], ["S", 0.5014, 0.2336, 0.1438], ["W", 0.002, 0.9023, 0.0726], ["S", 0.6676, 0.5669, 0.0043], ["S", 0.6704, 0.5686, 0.1431], ["W", 0.0023, 0.4015, 0.0744], ["S", 0.6685, 0.0679, 0.0045], ["S", 0.6681, 0.0679, 0.1437], ["O", 0.9525, 0.4174, 0.7727], ["O", 0.0809, 0.7243, 0.7841], ["O", 0.9949, 0.1881, 0.3428], ["Ti", 0.5903, 0.987, 0.3264], ["O", 0.3047, 0.0673, 0.7517], ["O", 0.6682, 0.1139, 0.8], ["O", 0.778, 0.2855, 0.6607], ["Sc", 0.0897, 0.2181, 0.5437], ["O", 0.1614, 0.392, 0.7356], ["O", 0.2645, 0.8184, 0.6923], ["O", 0.5792, 0.7389, 0.6559], ["Ti", 0.6707, 0.8247, 0.4288], ["O", 0.9632, 0.3206, 0.8777], ["O", 0.3596, 0.4611, 0.6421], ["O", 0.3362, 0.1208, 0.3388], ["O", 0.2113, 0.3217, 0.8394], ["Sc", 0.7763, 0.624, 0.5174], ["Sc", 0.0104, 0.9205, 0.4623], ["Ti", 0.4957, 0.2715, 0.3703], ["Ti", 0.2592, 0.7401, 0.7801], ["O", 0.8343, 0.8364, 0.5313], ["O", 0.5313, 0.7509, 0.3734], ["Ti", 0.2955, 0.7189, 0.5045], ["O", 0.425, 0.9322, 0.3882], ["Sc", 0.3187, 0.719, 0.3548], ["O", 0.781, 0.8557, 0.7544], ["O", 0.6431, 0.2417, 0.8892], ["O", 0.7331, 0.9615, 0.2965], ["O", 0.5845, 0.5877, 0.5569], ["O", 0.9241, 0.6272, 0.3707], ["Ti", 0.6828, 0.1309, 0.724], ["O", 0.027, 0.9101, 0.6835], ["Sc", 0.5946, 0.7398, 0.2871], ["Sc", 0.9231, 0.9778, 0.324], ["O", 0.6853, 0.0347, 0.4045], ["Ti", 0.0096, 0.7669, 0.304], ["O", 0.2025, 0.706, 0.4315], ["O", 0.2416, 0.5015, 0.3675], ["O", 0.9229, 0.6046, 0.2571], ["O", 0.7902, 0.5457, 0.7274], ["Ti", 0.349, 0.4905, 0.7172], ["O", 0.8829, 0.1166, 0.5186], ["O", 0.9538, 0.3769, 0.4092], ["Sc", 0.9018, 0.1656, 0.4327], ["O", 0.3, 0.117, 0.6377], ["O", 0.1122, 0.6132, 0.5373], ["O", 0.0167, 0.5471, 0.6562], ["Sc", 0.4846, 0.1019, 0.8211], ["O", 0.5789, 0.2588, 0.7546], ["Sc", 0.9924, 0.5757, 0.4454], ["O", 0.0221, 0.4433, 0.2799], ["O", 0.7686, 0.5109, 0.8378], ["Ti", 0.469, 0.8794, 0.6557], ["Ti", 0.1506, 0.6915, 0.6127], ["Ti", 0.2092, 0.9559, 0.6866], ["O", 0.5024, 0.0706, 0.6719], ["Ti", 0.9632, 0.8718, 0.5983], ["O", 0.1552, 0.863, 0.5993], ["O", 0.9716, 0.7303, 0.4831], ["O", 0.2126, 0.5877, 0.8313], ["O", 0.6903, 0.6698, 0.4397], ["Sc", 0.6623, 0.8156, 0.5741], ["O", 0.4716, 0.2579, 0.5405], ["Ti", 0.6366, 0.3107, 0.5007], ["Ti", 0.5936, 0.7612, 0.7328], ["O", 0.3729, 0.8911, 0.8195], ["O", 0.0566, 0.9104, 0.3724], ["Sc", 0.9882, 0.3535, 0.685], ["O", 0.4594, 0.829, 0.2852], ["O", 0.0072, 0.2804, 0.6083], ["O", 0.6341, 0.425, 0.3304], ["Ti", 0.9128, 0.559, 0.7857], ["Ti", 0.4567, 0.2181, 0.6887], ["O", 0.6178, 0.9684, 0.6042], ["Ti", 0.5473, 0.0204, 0.4602], ["O", 0.3919, 0.93, 0.5111], ["O", 0.8696, 0.6818, 0.6063], ["Sc", 0.7959, 0.1593, 0.5857], ["O", 0.8581, 0.1347, 0.7122], ["O", 0.5619, 0.38, 0.648], ["O", 0.2309, 0.008, 0.4563], ["O", 0.1088, 0.2586, 0.4553], ["O", 0.0011, 0.901, 0.2633], ["Ti", 0.2425, 0.2069, 0.7923], ["O", 0.8582, 0.9518, 0.6302], ["O", 0.8666, 0.9578, 0.4155], ["Ti", 0.0582, 0.3772, 0.3451], ["Sc", 0.3013, 0.4216, 0.4441], ["O", 0.4887, 0.5506, 0.2595], ["O", 0.0958, 0.0323, 0.546], ["Sc", 0.795, 0.4814, 0.6422], ["O", 0.7678, 0.7343, 0.3268], ["O", 0.7404, 0.4694, 0.4489], ["O", 0.3859, 0.2155, 0.8506], ["O", 0.0698, 0.0994, 0.7623], ["O", 0.5435, 0.1861, 0.4315], ["O", 0.5934, 0.8644, 0.4926], ["O", 0.5786, 0.9257, 0.7245], ["O", 0.338, 0.7402, 0.5979], ["O", 0.3028, 0.3565, 0.5341], ["O", 0.6768, 0.1681, 0.5143], ["O", 0.3773, 0.326, 0.7381], ["Sc", 0.6162, 0.4573, 0.7784], ["O", 0.5299, 0.5803, 0.7638], ["Ti", 0.1006, 0.404, 0.82], ["O", 0.7602, 0.4356, 0.5556], ["Ti", 0.2505, 0.9599, 0.379], ["O", 0.6055, 0.1577, 0.3057], ["Ti", 0.74, 0.582, 0.3749], ["Sc", 0.295, 0.0482, 0.5417], ["O", 0.3728, 0.6764, 0.7303], ["O", 0.1922, 0.8038, 0.3215], ["O", 0.3565, 0.6076, 0.484], ["O", 0.4332, 0.3627, 0.4125], ["Ti", 0.9143, 0.9972, 0.7136], ["Ti", 0.453, 0.4195, 0.5826], ["H", 0.4985, 0.4688, 0.2635], ["H", 0.8592, 0.5856, 0.2246], ["H", 0.686, 0.2366, 0.2876], ["H", 0.9757, 0.4985, 0.2681], ["H", 0.6762, 0.3428, 0.8848], ["H", 0.9857, 0.2808, 0.9114], ["H", 0.3836, 0.2488, 0.8898], ["H", 0.7273, 0.2362, 0.8789]]}, "definitions": "The barrier for holes is the channel's valence edge less the insulator's, and that for electrons is the insulator's conduction edge less the channel's. By our own rule, the glass's valence edge passes over one filled level for every 20 anions, which in oxides usually puts it 0.2 to 0.7 eV under the highest, and with nitrogen can put it further. Its conduction edge passes over up to as many empty levels that are spread over fewer than ten atoms.", "run_times": ["r²SCAN and HSE06 on the channel in our DFT code, 2 runs (3 to 12 atoms): 22 to 28 s each on 16 vCPUs (AMD EPYC, Intel Xeon).", "melt, quench and vibrations of the glass with PET-MAD, 6 runs (112 atoms): 1,436 to 2,249 s each on 4 vCPUs (AMD EPYC, Intel Xeon).", "r²SCAN relaxation of the glass in our DFT code, 6 runs (112 atoms): 162 to 376 s each on 16 vCPUs (AMD EPYC, Intel Xeon).", "levels of the glass in our DFT code, once with HSE06 and twice with dielectric-dependent PBE0, 6 runs (112 atoms): 349 to 673 s each on 16 vCPUs (AMD EPYC, Intel Xeon).", "melt and quench of the film with PET-MAD, 16 runs (124 atoms): 1,989 to 2,573 s each on 4 vCPUs (AMD EPYC).", "relaxation of the sheet on the film with PET-MAD and D3, 16 runs (160 atoms): 402 to 742 s each on 4 vCPUs (AMD EPYC).", "r²SCAN+rVV10 relaxation of the stack in our DFT code, 16 runs (160 atoms): 51 to 169 s each on 16 vCPUs (AMD EPYC, Intel Xeon)."]}